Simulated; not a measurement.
{"formula": "Mg2PtGa6", "space_group": "C2/m", "property": "Bader charges", "method": {"name": "r²SCAN, with Bader's analysis of the density", "program": "our DFT code", "known_error": "In our tests on over 100 crystals, our DFT code's and VASP's mean charges of an element differed by 0.01 e in the median, and by about 0.3 e at most, in perchlorates, where our DFT code's match a calculation with all the electrons."}, "notes": ["A Bader charge is not an oxidation state: in a salt it's usually smaller, and in an alloy it also counts how the atoms share the space.", "Our own script averages the atoms' charges, and gives any maximum of the density on a bond between two like atoms of a non-metal or metalloid to those atoms.", "Electrons between the atoms, as in an electride, count as an atom's unless the density has a maximum there.", "The values leave out spin–orbit coupling."], "values": {"mean_charges_e": {"Mg": 1.59, "Pt": -1.89, "Ga": -0.21}, "mean_basin_volumes_Å3": {"Mg": 7.0, "Pt": 28.8, "Ga": 19.1}}, "structure": {"cell": {"a": 9.367, "b": 5.373, "c": 6.249, "beta": 90.41}, "sites": [["Mg", "4i", 0.3342, 0, 0.0872], ["Pt", "2a", 0, 0, 0], ["Ga", "4i", 0.1704, 0, 0.6726], ["Ga", "8j", 0.0864, 0.257, 0.3299]], "relaxed_in": "r²SCAN", "starting_structure": "a calculated one from the Alexandria database"}, "ground_state": {"method": "r²SCAN", "program": "our DFT code", "energy_above_hull_meV_per_atom": 85, "magnetic_order": "none"}, "notes_on_the_results": {"notes": ["The remaining notes are on the crystal's structure and ground state.", "The crystal's structure is within 0.1 Å of space group P-3m1."]}, "run_times": {"this_property": ["Our DFT code, r²SCAN single point with Bader charges (9 atoms, 576 k-points): 17 s on 16 vCPUs (Intel Xeon)."]}}